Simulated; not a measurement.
{"formula": "Ba4AuS3", "space_group": "Pmmm", "property": "plasma frequency and Fermi velocity", "method": {"name": "r²SCAN+rVV10", "program": "The DFT code and BoltzTraP2 26.3.1", "known_error": "In our tests on 28 metals, its plasma frequencies missed the measured ones by 13% in the median and were mostly too high, most of all in the magnets Fe and FeSn, at 1.7 and 2.6 times the measured."}, "notes": ["BoltzTraP2 interpolated the bands from 352 irreducible k-points. The sums over the Fermi surface are at 300 K, without spin–orbit coupling. The plasma frequency is Drude's, unscreened. All electrons are taken to have one mean free path λ, which isn't calculated. Correlations that make electrons heavier are left out.", "These are the figures of the magnetic order that is given, and can change much with that order."], "caution": "The crystal's structure or ground state is in some doubt; see the notes after the results.", "structure": {"cell": {"a": 4.501, "b": 6.414, "c": 9.268}, "sites": [["Ba", "1a", 0, 0, 0], ["Ba", "1c", 0, 0, 0.5], ["Ba", "2t", 0.5, 0.5, 0.2619], ["Au", "1e", 0, 0.5, 0], ["S", "1g", 0, 0.5, 0.5], ["S", "2s", 0.5, 0, 0.2532]], "relaxed_in": "r²SCAN+rVV10", "starting_structure": "a calculated one from the Open Quantum Materials Database"}, "values": {"plasma_frequency_eV": 2.05, "rms_fermi_velocity_1e5_m_per_s": 3.3, "resistivity_times_mean_free_path_1e-16_ohm_m2": 41.4, "lowest_plasma_frequency_eV": 1.67, "highest_plasma_frequency_eV": 2.25, "resistivity_times_mean_free_path_along_best_axis_1e-16_ohm_m2": 33.8, "resistivity_times_mean_free_path_along_worst_axis_1e-16_ohm_m2": 64.5, "spin_polarisation_of_current_percent": 26}, "ground_state": {"method": "r²SCAN+rVV10", "program": "dft", "energy_above_hull_meV_per_atom": 90, "magnetic_order": "ferromagnetic", "kind_of_order_is_decided_in_this_method": false}, "notes_on_the_results": {"notes": ["The plasma frequency is 2.25 eV along a, 2.17 along b and 1.67 along c, with a root mean square of 2.05.", "The resistivity times λ is 33.8 × 10⁻¹⁶ Ω m² along a, 36.6 along b and 64.5 along c, with a harmonic mean of 41.4.", "The mean plasma frequency is 1.62 eV for the majority spin and 1.25 eV for the minority spin, which add in squares. In these sums the two spins have 0.28 and 0.22 states per eV and atom, with root-mean-square velocities of 3.48 and 3.04 × 10⁵ m/s. With one relaxation time, the current's spin polarisation is 26%, in favour of the majority spin.", "The remaining notes are on the crystal's structure and ground state.", "The magnetic order is undecided, since no order with opposed spins was tried. DFT often gives a metal weak moments that the real one lacks, so this one's may not be real.", "Spin–orbit coupling takes the ground state's density of states at the Fermi level from 0.51 to 0.37 per eV per atom."]}, "run_times": {"this_property": ["r²SCAN+rVV10 single point with band energies, 5 runs (8 atoms, 320 k-points, spin-polarised): from 12 s (bands at 64 k-points) to 45 s (bands at 320 k-points) on 16 vCPUs, summing to 2.7 min.", "BoltzTraP2, band interpolation and Boltzmann transport, 3 runs (8 atoms, 6 bands): from 2 s (64 irreducible k-points) to 3 s (352 irreducible k-points) on 4 vCPUs (AMD EPYC), summing to 8 s.", "Together these used 44 vCPU-minutes."]}}